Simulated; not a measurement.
{"formula": "K2SnCl2F4", "space_group": "I4/mmm", "property": "refractive index and optical absorption", "method": {"name": "r²SCAN by independent particles, moved to HSE06's gap, without excitons, local fields, phonons or spin–orbit coupling", "program": "dft", "known_error": "In our tests on 54 crystals with direct gaps over 1.2 eV, it missed the refractive index measured below the gap by 3% on average, while Abbe numbers were about a quarter too high, and absorption near the edge was often only half the measured."}, "notes": ["The onsets rest on HSE06's gap, which is too narrow in such halides, and leave out excitons, which lower a real edge and so take back part of that error. In our tests on five, that gap lay from 1.5 eV under the measured edge of absorption to 0.3 above it.", "The remaining notes are on the crystal's structure and ground state.", "The gap of a halide in r²SCAN is typically 25 to 35% too narrow, by our tests."], "structure": {"cell": {"a": 6.935, "c": 8.701}, "sites": [["K", "4d", 0, 0.5, 0.25], ["Sn", "2a", 0, 0, 0], ["Cl", "4e", 0, 0, 0.2789], ["F", "8i", 0.2852, 0, 0]], "relaxed_in": "r²SCAN", "starting_structure": "a calculated one, made by putting other elements into a structure from the Materials Project or the Crystallography Open Database and relaxing it with the learned potential PET-OMat"}, "values": {"refractive_index_at_long_wavelengths": 1.47, "electronic_permittivity": 2.18, "refractive_index_at_589_nm": 1.49, "refractive_index_at_589_nm_by_polarisation": {"across c": 1.46, "along c": 1.54}, "birefringence_at_long_wavelengths": 0.068, "birefringence_at_589_nm": 0.074, "abbe_number": 57, "onset_of_direct_absorption_at_1_per_μm_eV": 6.39, "onset_above_band_gap_eV": 0.28, "onset_of_direct_absorption_at_10_per_μm_eV": 7.03, "direct_absorption_at_589_nm_per_μm": 0, "efficiency_of_an_ideal_solar_cell_0.5_μm_thick_by_direct_absorption_percent": 0.0}, "ground_state": {"method": "r²SCAN", "program": "dft", "energy_above_hull_meV_per_atom": 0, "magnetic_order": "none"}, "notes_on_the_results": {"notes": ["Every transition is moved up by 0.93 eV, which makes the least direct gap 6.22 eV, as in HSE06. The band gap in HSE06 is 6.12 eV, and without phonons nothing is absorbed between the two.", "The transition across r²SCAN's least direct gap, at Γ, is forbidden or nearly so: its Kane energy 2|p|²/m is under 0.01 eV. The first transition at that point whose mean Kane energy is 1 eV or more lies 0.62 eV higher.", "Some polarisation reaches 1 per μm at 6.36 eV, and at 6.81 eV all of them do, a spread of 0.46 eV. By axis, it is first reached at 6.36 eV across c and 6.81 eV along c.", "Up to 13 eV, the mean ε₂, smoothed by 0.1 eV, has peaks of 1.5 at 7.6 eV, 0.63 at 8.5 eV, 3.3 at 10.4 eV and 2.9 at 12.4 eV."]}, "run_times": {"this_property": ["HSE06 single point with band energies (9 atoms, 3×3×3 k-mesh, bands at 4 k-points): 7 s on 16 vCPUs (AMD EPYC).", "r²SCAN single point with independent-particle optics (9 atoms, 72 k-points, 36-point k-mesh for the optics, 77 bands, k·p interpolation between the k-points): 22 s on 4 vCPUs (AMD EPYC).", "r²SCAN single point with independent-particle optics (9 atoms, 72 k-points, 1 k-point for the optics, 23 empty bands): 10 s on 4 vCPUs (Intel Xeon).", "Together these used 4.0 vCPU-minutes."]}}